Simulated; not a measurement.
{"defect": "In in place of Hf", "place": "0.7 Å into the amorphous HfO₂ from interface 2, amorphous In₃GaZn₂O₈ over amorphous HfO₂", "stack": "amorphous HfO₂ on amorphous In₃GaZn₂O₈", "series": ["In on the Hf site of amorphous HfO₂ in a stack of amorphous HfO₂ on amorphous In₃GaZn₂O₈, by its depth at interface 2, amorphous In₃GaZn₂O₈ over amorphous HfO₂"], "model": "The clean cell has 260 atoms and is 11.0 × 11.0 Å in the plane. It repeats 14 Å of amorphous In₃GaZn₂O₈ and 12 Å of amorphous HfO₂, with no vacuum. The periodic stack has 14 Å of amorphous In₃GaZn₂O₈ and 12 Å of amorphous HfO₂, with two abrupt interfaces and no hydrogen. Both glasses were melted and quenched together, with walls to keep their cations from mixing, on the learned potential NEP89, and then annealed on the learned potential PET-MAD, while a restraint kept the layers from polarising along the normal. This one was chosen from 8 that r²SCAN relaxed, by their energies, gaps, built-in fields and odd coordinations. It was quenched as InGaZnO₄, and In then replaced half of the Ga, evenly in depth and on the sites with more neighbours. r²SCAN aged it by keeping whichever of 812 local disturbances lowered it, and relaxed its atoms and its period at a fixed area. The glass rearranged on that replacement, with atoms moving by up to 2.3 Å, so a site may have other neighbours than in the InGaZnO₄ stack. The disorder of so small a cell leaves a built-in field of about 0.4 V/nm in the amorphous In₃GaZn₂O₈, in r²SCAN. It is one model of many possible local structures.", "method": "Plane-wave PAW DFT in our DFT code, with waves that fade out about a cutoff of 510 eV and end at 561, the one k-point (¼, ¼, ¼) and 0.01 eV of Gaussian smearing. The meta-GGA r²SCAN and the screened hybrid HSE06 each relaxed all the atoms, at a fixed lattice. The learned potential PET-MAD, which knows no charge, relaxed 42 starts near this site and proposed 13 forms. Rough neutral single points, and then the relaxed states' orbitals, suggested which charges could be stable with the Fermi level between about -0.2 and 3.9 eV on HSE06's scale below. No charge past ±4 was tried, nor past ±2 in a cell that differs from the clean one only by an O atom or an added H. r²SCAN relaxed the likeliest forms, and some that were built by rule, with the charge +3, +2, +1, 0 or −1. In each charge that it held, it also relaxed any new form among the lowest two that another learned potential found from those forms and 32 or more distortions. That search had two rounds, whose starts and forms are counted together, repeats included. The second had more and other distortions, and handed up to twice as many forms to r²SCAN. HSE06 relaxed the lowest of them and further starts, with the charge +1, 0 or −1. Each charge's lowest state was then solved again, in every functional, with a free spin and a search for lower electronic states. A charge counts only if it stays at the defect. Its periodic images are removed by this study's own solution of Komsa and Pasquarello's model, with a Gaussian charge and a fitted dipole between layers of calculated permittivity, lined up at the far atoms. As a check, HSE06 relaxed each state again in a cell of twice the area, without that search. A layer's band edges are calculated apart, in the same functional on a k-mesh, and lined up by the potential at its inner atoms. They are the bulk material's, and lack a thin layer's confinement, though a monolayer's are those of the lone sheet. A crystal's have r²SCAN's shift from spin–orbit coupling, which nothing else has, and a glass's lie in the tails of its bands. No energy has vibrations or temperature.", "known_errors": "Against 10 measured levels of dangling bonds at Si and SiC under SiO₂, HSE06 was 0.58 eV off on average (28% of the gap). That failed our check, as it did no better between like cases than predicting no change. On Si its +1/0 levels were on average 0.31 eV too low (28%), and its 0/−1 levels 0.13 eV too high (12%). On SiC those of a C adatom over a second-layer C, which may not be the measured centre, were 2.01 eV too high (62%). Against 46 measured levels of main-group defects in bulk crystals, placed in the middle of such stacks' channels, HSE06 gave a value for 43, and was 0.13 eV off on average (7% of the gap). That missed our marks, but beat predicting no change between like cases. Against 24 measured levels of transition metals placed likewise, HSE06 was 0.18 eV off on average (13% of the gap). That passed our check. Against 9 measured levels in insulators, which are less surely assigned, HSE06 gave a value for 7, and was 0.54 eV off on average (8% of the insulator's calculated gap), mostly too low. That missed our marks, but beat predicting no change between like cases. Against 36 measured valence offsets at insulators, HSE06 was 0.73 eV off on average (36% of their size), mostly too low. That missed our marks, but beat predicting no change between like cases. HSE06's isotropic hyperfine couplings were a median of 22% from 9 measured ones. That missed our marks, but beat predicting no change between like cases. A 4×4 k-mesh moved r²SCAN's formation energies of seven defects by up to 0.03 eV (about 1%) in a stack on Si that is 12 Å wide, and a Si vacancy's by 0.18 eV (about 5%) in one of 11 Å. The search for forms had one round unless the method says two, and it can miss a lower one, above all in a glass. After one round, a harder search put some charge over 0.1 eV lower in r²SCAN in 18 of 70 random defects, by 0.55 eV on average (19% of those formation energies) and up to 1.3. After two, a third round did so in 8 of 50 others, by 0.47 eV on average (23% of those formation energies) and up to 1.0. A state with fewer than two unpaired electrons had our DFT code's light search for lower electronic states, and its standard one lowered none of 180 such states. In 139 defects, VASP's r²SCAN levels on the same structures differed by 0.02 eV on average (0.8% of the first layer's HSE06 gap).", "notes": ["In HSE06 these atoms have left their sites in the clean stack, by up to 2.3 Å: in charge +1, O189. The energies and levels of such a charge include that rearrangement.", "In charge 0 the atoms ended in different forms in HSE06 and r²SCAN, so part of their difference is one of structure.", "In HSE06's charge +1 the stack's own anions have bonded to each other (O186–O189), which takes two holes. A level that makes such a bond may be the stack's own, and the search reaches it beside only some defects.", "The defect may have further levels in its own layer's wider gap, since a charge whose orbital lies in the bands of amorphous In₃GaZn₂O₈ can't be kept on it here.", "A level within about 1 eV of an edge of amorphous HfO₂ may be that of a carrier which the glass traps by itself, beside the defect."], "conventions": "Edges, levels and orbitals count from each functional's own valence edge of amorphous In₃GaZn₂O₈, where that layer comes nearest to the defect. A formation energy has the Fermi level there, and exchanges atoms with tetragonal In and hcp Hf. A solid element has its r²SCAN structure, a dense k-mesh, and no spin unless it's Cr, Mn, Fe, Co or Ni. A hybrid's energy for a metal is a doubtful zero, as the program often warned there of an unstable state, and its search lowered Co and Ni by 0.1 to 0.3 eV an atom. Atoms keep their numbers in the clean stack. The near atoms' places count from the defect's centre, with z across the layers. Each is at its periodic image nearest that, so a bond may cross the cell's edge. An IAO charge is an atom's charge in our DFT code's intrinsic atomic orbitals. A distortion includes any shift of whole layers against each other, which so small a cell can exaggerate.", "the_site_in_the_clean_stack_in_HSE06": {"atoms": [{"atom": "Hf155", "bonds_angstrom": ["O 2.078", "O 2.080", "O 2.090", "O 2.139", "O 2.199", "O 2.239", "O 2.471", "O 2.774"], "iao_charge": 1.55}]}, "band_edges_eV": {"HSE06": {"amorphous In₃GaZn₂O₈": {"valence": 0.0, "conduction": 2.26}, "amorphous HfO₂": {"valence": 0.04, "conduction": 5.6}}, "HISS": {"amorphous In₃GaZn₂O₈": {"valence": 0.0, "conduction": 3.19}, "amorphous HfO₂": {"valence": 0.04, "conduction": 6.4}}, "TASK": {"amorphous In₃GaZn₂O₈": {"valence": 0.0, "conduction": 2.07}, "amorphous HfO₂": {"valence": -0.14, "conduction": 5.18}}, "r²SCAN": {"amorphous In₃GaZn₂O₈": {"valence": 0.0, "conduction": 1.18}, "amorphous HfO₂": {"valence": -0.06, "conduction": 4.38}}}, "lowest held charges as the Fermi level rises through the gap of amorphous In₃GaZn₂O₈": {"HSE06": ["+1", "−1"], "HISS": ["+1", "−1"], "TASK": ["−1"], "r²SCAN": ["+1", "0", "−1"]}, "charge_transition_levels": [{"charges": "+1/0", "eV": {"HSE06": 1.21, "HISS": 1.6, "TASK": 0.12, "r²SCAN": 0.02}, "against amorphous In₃GaZn₂O₈": {"in the gap": ["HSE06", "HISS", "TASK", "r²SCAN"]}, "in_HSE06": {"both_charges_can_be_the_lowest": false, "mass_weighted_distortion_angstrom_root_u": 17.4, "note": "The two charges differ in their bonds, so the distortion and any relaxation energy include that rebonding, which may have a barrier.", "from the edges of amorphous In₃GaZn₂O₈, eV": {"over_valence": 1.21, "under_conduction": 1.05}, "from the edges of amorphous HfO₂, eV": {"over_valence": 1.17, "under_conduction": 4.38}, "eV in a cell of twice the area": 1.26}}, {"charges": "+1/−1", "eV": {"HSE06": 1.09, "HISS": 1.54, "TASK": -0.01, "r²SCAN": 0.14}, "against amorphous In₃GaZn₂O₈": {"in the gap": ["HSE06", "HISS", "r²SCAN"], "under the valence edge": ["TASK"]}, "in_HSE06": {"both_charges_can_be_the_lowest": true, "mass_weighted_distortion_angstrom_root_u": 18.0, "note": "The two charges differ in their bonds, so the distortion and any relaxation energy include that rebonding, which may have a barrier.", "from the edges of amorphous In₃GaZn₂O₈, eV": {"over_valence": 1.09, "under_conduction": 1.18}, "from the edges of amorphous HfO₂, eV": {"over_valence": 1.04, "under_conduction": 4.51}, "eV in a cell of twice the area": 1.12}}, {"charges": "0/−1", "eV": {"HSE06": 0.96, "HISS": 1.49, "TASK": -0.15, "r²SCAN": 0.27}, "against amorphous In₃GaZn₂O₈": {"in the gap": ["HSE06", "HISS", "r²SCAN"], "under the valence edge": ["TASK"]}, "in_HSE06": {"both_charges_can_be_the_lowest": false, "mass_weighted_distortion_angstrom_root_u": 6.1, "note": "The two charges differ in their bonds, so the distortion and any relaxation energy include that rebonding, which may have a barrier.", "from the edges of amorphous In₃GaZn₂O₈, eV": {"over_valence": 0.96, "under_conduction": 1.31}, "from the edges of amorphous HfO₂, eV": {"over_valence": 0.91, "under_conduction": 4.64}, "at the fixed atoms of charge 0": {"vertical_level_eV": 2.71, "relaxation_energy_eV": 1.75}, "at the fixed atoms of charge −1": {"vertical_level_eV": 0.21}, "eV in a cell of twice the area": 0.98}}], "U = E(q+1) + E(q−1) − 2E(q), in eV, by q": {"0": {"HSE06": -0.26, "HISS": -0.11, "TASK": -0.27, "r²SCAN": 0.26}}, "charge_states": [{"charge": "+1", "formation_energy_eV": {"HSE06": 6.81, "HISS": 6.64, "r²SCAN": 7.62}, "in_HSE06": {"net_spin_moment_mu_B": 0, "atoms": [{"atom": "In261", "bonds_angstrom": {"O230": 2.081, "O256": 2.103, "O125": 2.111, "O189": 2.227, "O192": 2.275, "O238": 2.401}, "iao_charge": 1.17}, {"atom": "Zn44", "bonds_angstrom": {"O231": 1.928, "O134": 1.986, "O110": 2.12, "O189": 2.132, "O230": 2.247}, "iao_charge": 1.53, "iao_charge_in_the_clean_stack": 1.53}, {"atom": "O186", "bonds_angstrom": {"O189": 1.458, "Hf141": 2.202, "Hf169": 2.217}, "bond_angles_degrees": [68.2, 96.6, 122.4], "iao_charge": -0.43, "iao_charge_in_the_clean_stack": -0.9}, {"atom": "O120", "bonds_angstrom": {"Hf142": 2.148, "Hf168": 2.154, "Hf154": 2.18, "Hf153": 2.684}, "bond_angles_degrees": [87.4, 94.3, 94.5, 100.8, 124.3, 134.3], "iao_charge": -0.82, "iao_charge_in_the_clean_stack": -0.81}, {"atom": "Hf177", "bonds_angstrom": {"O255": 1.99, "O232": 2.012, "O194": 2.094, "O241": 2.107, "O214": 2.125, "O252": 2.131}, "iao_charge": 1.49, "iao_charge_in_the_clean_stack": 1.53}, {"atom": "Hf141", "bonds_angstrom": {"O94": 2.05, "O67": 2.058, "O184": 2.099, "O126": 2.1, "O135": 2.106, "O186": 2.202, "O208": 2.675}, "iao_charge": 1.53, "iao_charge_in_the_clean_stack": 1.53}, {"atom": "O189", "bonds_angstrom": {"O186": 1.458, "Zn44": 2.132, "Hf169": 2.154, "In261": 2.227}, "bond_angles_degrees": [72.9, 89.3, 101.8, 116.9, 133.9, 145.9], "iao_charge": -0.52, "iao_charge_in_the_clean_stack": -0.79}, {"atom": "Hf142", "bonds_angstrom": {"O87": 1.922, "O135": 1.973, "O200": 2.035, "O106": 2.101, "O120": 2.148}, "iao_charge": 1.56, "iao_charge_in_the_clean_stack": 1.54}], "new_bonds_angstrom": {"Zn44–O189": 2.13, "Zn50–O124": 2.27, "O120–Hf142": 2.15, "O120–Hf153": 2.68, "O125–In261": 2.11, "Hf141–O186": 2.2, "Hf169–O189": 2.15, "O186–O189": 1.46, "O189–In261": 2.23, "O192–In261": 2.28, "O230–In261": 2.08, "O238–In261": 2.4, "O256–In261": 2.1}, "broken_bonds_angstrom": {"Zn44–O186": 3.44, "O120–Hf177": 3.18, "Hf141–O189": 3.23, "Hf142–O189": 5.0}, "largest_move_of_a_host_atom_angstrom": {"within 5 Å": 2.33, "beyond": 0.68}, "included_correction_for_periodic_images_eV": 0.0, "near_atoms_angstrom": {"In261": [0.01, 0.57, 0.44], "O189": [-0.88, -1.47, 0.37], "O186": [-0.69, -1.48, -1.08], "O192": [2.03, -0.46, 0.24], "O256": [-1.05, 1.58, -1.06], "O230": [0.03, -0.07, 2.42], "O125": [0.89, 2.49, 0.45], "O106": [1.41, 1.16, -2.11], "O238": [-2.13, 1.32, 1.23], "Zn44": [-0.25, -2.29, 2.23], "Hf162": [0.39, 2.96, -1.52], "Hf149": [-3.05, 1.44, -0.76], "In32": [2.44, -0.29, 2.46], "Hf151": [3.22, 0.6, -1.27], "Hf169": [-2.67, -2.29, -0.51], "O231": [1.67, -2.3, 2.26], "In35": [-2.36, -0.11, 2.76], "O67": [1.23, -3.49, -0.52], "Hf141": [0.01, -3.26, -2.16], "Hf142": [1.39, -0.02, -3.84], "O135": [0.79, -1.88, -3.54], "O134": [-1.83, -2.07, 3.42], "O208": [-2.42, -2.36, -2.81], "O94": [-1.51, -4.03, -1.02], "O200": [3.28, -0.27, -3.13], "O110": [-0.15, -4.4, 2.09], "O87": [0.19, 1.06, -4.89], "O184": [1.68, -4.25, -2.97], "O126": [-0.8, -4.52, -3.64], "Hf153": [2.04, -3.17, -4.82], "O120": [2.52, -0.63, -5.56], "Hf154": [4.55, -0.6, -4.76], "O241": [4.25, 1.51, -5.1], "O194": [2.57, 3.41, -5.37], "Hf168": [1.69, -0.88, -7.54], "Hf177": [3.31, 2.16, -6.87], "O255": [2.15, 1.05, -8.04], "O252": [2.05, 3.56, -7.86], "O232": [4.7, 3.61, -6.92], "O214": [5.0, 1.06, -7.54]}}, "change of HSE06's formation energy in a cell of twice the area, eV": -0.04}, {"charge": "0", "formation_energy_eV": {"HSE06": 8.02, "HISS": 8.24, "r²SCAN": 7.64}, "in_HSE06": {"net_spin_moment_mu_B": 1, "atoms": [{"atom": "In261", "bonds_angstrom": {"O186": 2.087, "O230": 2.099, "O256": 2.108, "O189": 2.132, "O192": 2.169}, "iao_charge": 1.16}, {"atom": "O125", "bonds_angstrom": {"In39": 2.128, "Hf162": 2.131}, "bond_angles_degrees": [131.0], "iao_charge": -0.55, "iao_charge_in_the_clean_stack": -0.88}], "new_bonds_angstrom": {"O186–In261": 2.09, "O189–In261": 2.13, "O192–In261": 2.17, "O230–In261": 2.1, "O256–In261": 2.11}, "largest_move_of_a_host_atom_angstrom": {"within 5 Å": 0.65, "beyond": 0.13}, "hirshfeld_spins": {"O125": 0.71, "O204": 0.22}, "hyperfine_couplings_MHz": [{"atom": "O125", "isotope": "O-17", "isotropic": -51.0, "principal_values": [-283.9, 64.3, 66.8]}, {"atom": "O204", "isotope": "O-17", "isotropic": -65.5, "principal_values": [-143.6, -26.5, -26.3]}, {"atom": "In39", "isotope": "In-115", "isotropic": -116.7, "principal_values": [-122.0, -115.8, -112.2]}, {"atom": "In261", "isotope": "In-115", "isotropic": -28.3, "principal_values": [-29.4, -27.9, -27.6]}], "localised_orbitals": [{"eV": 2.43, "spin": "down", "filling": 0.0, "share_on_the_near_atoms": 0.71, "largest_shares": {"O125": 0.63, "O204": 0.2}}], "included_correction_for_periodic_images_eV": 0.0, "near_atoms_angstrom": {"In261": [0.0, 0.0, 0.0], "O186": [-1.29, -1.49, 0.68], "O230": [0.14, 0.2, 2.09], "O256": [-1.08, 1.57, -0.89], "O189": [-0.04, -1.07, -1.84], "O192": [2.09, -0.54, 0.21], "O106": [1.38, 1.26, -1.81], "O125": [0.7, 2.95, 0.68], "O238": [-2.46, 1.46, 1.29], "Zn44": [-0.4, -2.4, 2.13], "Hf162": [0.28, 3.0, -1.41], "In32": [2.3, -0.23, 2.44], "In35": [-2.35, -0.15, 2.59], "Hf142": [0.98, -0.17, -3.37], "Hf149": [-3.12, 1.48, -0.7], "Hf151": [3.26, 0.59, -1.31], "O231": [1.54, -2.29, 2.26], "In39": [2.52, 3.23, 1.75]}}, "change of HSE06's formation energy in a cell of twice the area, eV": 0.01, "higher_forms_without_the_electronic_search": {"HSE06": [{"eV_higher": 0.13, "net_spin_moment_mu_B": 1, "new_bonds_angstrom": {"Zn50–O125": 2.18, "O106–In261": 2.48, "O125–In261": 2.47, "O186–In261": 2.14, "O189–In261": 2.17, "O192–In261": 2.16, "O230–In261": 2.23, "O256–In261": 2.11}}], "r²SCAN": [{"eV_higher": 0.14, "net_spin_moment_mu_B": 1, "new_bonds_angstrom": {"O186–In261": 2.1, "O189–In261": 2.13, "O192–In261": 2.17, "O230–In261": 2.1, "O256–In261": 2.11}}]}}, {"charge": "−1", "formation_energy_eV": {"HSE06": 8.98, "HISS": 9.73, "r²SCAN": 7.91}, "in_HSE06": {"net_spin_moment_mu_B": 0, "atoms": [{"atom": "In261", "bonds_angstrom": {"O186": 2.114, "O256": 2.115, "O230": 2.147, "O192": 2.18, "O189": 2.197}, "iao_charge": 1.15}], "new_bonds_angstrom": {"Zn50–O125": 2.22, "O186–In261": 2.11, "O189–In261": 2.2, "O192–In261": 2.18, "O230–In261": 2.15, "O256–In261": 2.12}, "largest_move_of_a_host_atom_angstrom": {"within 5 Å": 0.29, "beyond": 0.07}, "included_correction_for_periodic_images_eV": 0.07, "near_atoms_angstrom": {"In261": [0.02, 0.12, 0.05], "O186": [-1.25, -1.48, 0.6], "O189": [-0.01, -1.02, -1.82], "O256": [-1.11, 1.58, -0.98], "O192": [2.1, -0.5, 0.24], "O230": [0.09, 0.02, 2.2], "O106": [1.41, 1.3, -1.82], "O125": [0.69, 2.51, 0.73], "O238": [-2.37, 1.46, 1.28], "Zn44": [-0.35, -2.26, 2.13], "Hf162": [0.31, 3.02, -1.27], "In32": [2.29, -0.22, 2.46], "Hf142": [0.98, -0.13, -3.36], "Hf149": [-3.12, 1.47, -0.7], "In35": [-2.35, -0.12, 2.64], "Hf151": [3.26, 0.61, -1.3], "O231": [1.6, -2.29, 2.28]}}, "change of HSE06's formation energy in a cell of twice the area, eV": 0.03}], "to_add_to_HSE06's_formation_energies_eV": {"with Hf from amorphous HfO₂ that is in equilibrium with the element O": -10.39}, "charges_tried_and_not_held": {"r²SCAN": {"+3": "a hole lay in the stack's own filled states, wholly or in part", "+2": "a hole lay in the stack's own filled states, wholly or in part"}}, "agreement_of_the_functionals": {"formation_energies_of_one_sign": "3 of 3"}, "run_times": ["r²SCAN relaxation in our DFT code, 17 runs (260 atoms): 135 to 2,382 s each on 16 vCPUs (AMD EPYC, Intel Xeon).", "search of the defect's forms with the learned potential PET-MAD, 2 runs (260 atoms): 141 to 205 s each on 16 vCPUs (AMD EPYC).", "r²SCAN single point with a search for lower states in our DFT code, 4 runs (260 atoms): 179 to 389 s each on 32 vCPUs (AMD EPYC, Intel Xeon).", "r²SCAN rough single points on the proposed forms in our DFT code, 3 runs (260 atoms): 123 to 347 s each on 16 vCPUs (AMD EPYC, Intel Xeon).", "relaxations with a learned potential, and not DFT, 5 runs (260 atoms): 10 to 17 s each on one shared H100.", "HSE06 relaxation in our DFT code (260 atoms): 35 s on one H200.", "HSE06 single point with a search for lower states in our DFT code, 4 runs (260 atoms): 1,199 to 3,197 s each on 32 vCPUs (AMD EPYC, Intel Xeon).", "HSE06 relaxation in our DFT code, 5 runs (260 atoms): 314 to 1,870 s each on 32 vCPUs (AMD EPYC, Intel Xeon).", "HISS single point with a search for lower states in our DFT code, 3 runs (260 atoms): 85 to 106 s each on one H100.", "HISS single point with a search for lower states in our DFT code (260 atoms): 1,479 s on 32 vCPUs (AMD EPYC).", "TASK single point with a search for lower states in our DFT code, 3 runs (260 atoms): 19 s each on one H100.", "TASK single point with a search for lower states in our DFT code (260 atoms): 177 s on 32 vCPUs (AMD EPYC).", "HSE06 single point with a search for lower states in our DFT code, 2 runs (260 atoms): 68 to 206 s each on one H100.", "r²SCAN relaxation in our DFT code (260 atoms): 16 s on one H100.", "HSE06 relaxation in our DFT code, 4 runs (520 atoms): 41 to 141 s each on one H100."]}